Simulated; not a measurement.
{"formula": "RbHg2MnCl8", "space_group": "P-1", "property": "refractive index and optical absorption", "method": {"name": "r²SCAN+U+rVV10 by independent particles, moved to HSE06's gap, without excitons, local fields, phonons or spin–orbit coupling", "program": "dft", "known_error": "We have no test on magnets, and in our tests on 54 other crystals with direct gaps over 1.2 eV, it missed the refractive index measured below the gap by 3% on average."}, "notes": ["In a magnet one shift for all transitions is crude, and those within an ion's own shell, which colour many such crystals, are missing. If p, d or f levels of Hg form a band edge, spin–orbit coupling mixes them, which can brighten a weak or forbidden transition, though not one that parity forbids, and can shrink the spread between polarisations.", "The onsets share the error of HSE06's gap. In our tests on 44 magnetic insulators of 3d metals, HSE06 missed the measured gap, mostly an edge of absorption, by 0.7 eV on average, and was usually too wide.", "The remaining notes are on the crystal's structure and ground state.", "In our tests on five chlorides and bromides, the gap in r²SCAN with a U was up to 1.5 eV too narrow.", "r²SCAN+U+rVV10 can choose the wrong magnetic order, or give one to a crystal that really has none."], "caution": "The crystal's structure or ground state is in some doubt; see the notes after the results.", "structure": {"cell": {"a": 6.342, "b": 6.227, "c": 8.505, "alpha": 71.75, "beta": 80.28, "gamma": 79.7}, "sites": [["Rb", "1a", 0, 0, 0], ["Hg", "2i", 0.4715, 0.5209, 0.7698], ["Mn", "1g", 0, 0.5, 0.5], ["Cl", "2i", 0.0723, 0.5668, 0.7748], ["Cl", "2i", 0.2518, 0.7469, 0.3468], ["Cl", "2i", 0.2637, 0.198, 0.5342], ["Cl", "2i", 0.5165, 0.7999, 0.9124]], "relaxed_in": "r²SCAN+U+rVV10 (U = 1.7 eV on Mn)", "starting_structure": "a calculated one from the Alexandria database"}, "values": {"refractive_index_at_long_wavelengths": 1.96, "electronic_permittivity": 3.85, "refractive_index_at_589_nm": 2.08, "refractive_index_at_589_nm_by_polarisation": {"at 15° from c": 1.94, "nearly perpendicular to the ac plane": 2.12, "at 24° from a": 2.19}, "birefringence_at_long_wavelengths": 0.178, "birefringence_at_589_nm": 0.242, "abbe_number": null, "onset_of_direct_absorption_at_1_per_μm_eV": 2.32, "onset_above_band_gap_eV": 0.13, "onset_of_direct_absorption_at_10_per_μm_eV": 3.01, "direct_absorption_at_589_nm_per_μm": 0, "efficiency_of_an_ideal_solar_cell_0.5_μm_thick_by_direct_absorption_percent": 13.0}, "ground_state": {"method": "r²SCAN+U+rVV10", "program": "dft", "energy_above_hull_meV_per_atom": 45, "magnetic_order": "antiferromagnetic", "kind_of_order_is_decided_in_this_method": false}, "notes_on_the_results": {"notes": ["Every transition is moved up by 1.06 eV, which makes the least direct gap 2.29 eV, as in HSE06. The band gap in HSE06 is 2.19 eV, and without phonons nothing is absorbed between the two.", "The transition across r²SCAN+U+rVV10's least direct gap is forbidden or nearly so: its Kane energy 2|p|²/m is under 0.01 eV. The first transition at that point whose mean Kane energy is 1 eV or more lies 3.01 eV higher.", "Some polarisation reaches 1 per μm at 2.29 eV, and at 2.65 eV all of them do, a spread of 0.36 eV. The first polarisation lies at 53° from a and the last at 14° from c, 72° apart. In between, the strongest absorption falls back to 0.57 per μm, at 2.44 eV.", "Up to 9 eV, the mean ε₂, smoothed by 0.1 eV, has peaks of 1.3 at 3.1 eV and 3.5 at 5.4 eV.", "The mean index rises by 0.2115 from 656 to 486 nm, for an Abbe number of 5.1, which doesn't count, since the crystal absorbs at or near those wavelengths.", "Sunlight (AM1.5G) offers 10.9 mA/cm² above the band gap of 2.19 eV, of which a film 500 nm thick on a mirror, with no reflection at its front, absorbs 7.5 by direct transitions. With only the radiative loss of a perfect absorber with that gap, a film's efficiency would be 13.0%.", "The remaining notes are on the crystal's structure and ground state.", "The crystal's relaxation moved far from the starting structure.", "The magnetic order is undecided, since the lowest states are too close to rank with confidence.", "The gap depends on the order: in r²SCAN+U+rVV10 and on the same k-points, another state, with a net moment of 4.0 μB per formula unit, has a gap that is 0.27 eV narrower."]}, "run_times": {"this_property": ["HSE06 single point with band energies (24 atoms, 18 k-points, bands at 8 k-points, spin-polarised): 1.9 min on 32 vCPUs (AMD EPYC).", "r²SCAN+U+rVV10 single point with independent-particle optics (24 atoms, 72 k-points, 243 bands, k·p interpolation between the k-points, spin-polarised): 2.7 min on 16 vCPUs (Intel Xeon).", "r²SCAN+U+rVV10 single point with independent-particle optics (24 atoms, 72 k-points, 1 k-point for the optics, 46 empty bands, spin-polarised): 3.0 min on 16 vCPUs (Intel Xeon).", "Together these used 2.6 vCPU-hours."]}}